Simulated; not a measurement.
{"formula": "PbZnMnF6", "space_group": "P-31c", "property": "relaxed structure and formation energy", "method": {"name": "r²SCAN+U (U = 1.7 eV on Mn)", "program": "dft", "known_error": "On oxides and halides with a U in our tests, it missed measured formation enthalpies by 0.03 eV per atom and volumes by 1% on average. Its competing phases and elements may have used any of our builds. Put on one zero, their energies agreed within 0.13 meV per atom in nine of ten, but about one magnetic run in fifty ended in another state."}, "notes": ["A learned potential took the relaxation's first steps, and DFT finished it. No distortion of lower symmetry was looked for, except any that an order of spins or orbitals brings, so the crystal may be unstable against one.", "The values with spin–orbit coupling rest on a further run, with no atom moved and the spins started along c. All the others leave it out. In our tests on four compounds of Pb, formation energies lay 0.12 eV per atom below measured enthalpies on average without the coupling, and 0.03 below with it.", "The hull is built from a list of measured and predicted phases of these elements, in the same method. Most of those were relaxed by a learned potential and then loosely by DFT, which in a few left the potential's cell as it was.", "The energies of the metals with a U, and of O₂, F₂ and Cl₂, each have a shift that is fitted to measured formation enthalpies.", "In our tests on fluorides of Cr and Co, the method favoured the metal's higher valence by about 0.2 eV per metal atom, which bears on the energy above the hull.", "The formation energy is relative to fcc Pb, hcp Zn, Mn's fitted energy and F₂'s fitted energy.", "Our list of phases has no other structure of this formula, so none was compared.", "In our tests on five chlorides and bromides, the gap in r²SCAN with a U was up to 1.5 eV too narrow. We have tested no fluoride, whose gap may be several eV too narrow.", "With spin–orbit coupling a gap in r²SCAN+U is usually too narrow, so it needn't be nearer the real one than the gap without.", "r²SCAN+U can choose the wrong magnetic order, or give one to a crystal that really has none."], "caution": "Some of these results are doubtful; see the notes after them.", "structure": {"cell": {"a": 5.47, "c": 10.389}, "sites": [["Pb", "2b", 0, 0, 0], ["Zn", "2c", "1/3", "2/3", 0.25], ["Mn", "2d", "2/3", "1/3", 0.25], ["F", "12i", 0.0116, 0.3695, 0.1422]], "relaxed_in": "r²SCAN+U (U = 1.7 eV on Mn)", "before_relaxation": {"source": "a calculated one from the Alexandria database", "space_group": "P-31c", "cell": {"a": 5.557, "c": 10.503}, "sites": [["Pb", "2b", 0, 0, 0], ["Zn", "2c", "1/3", "2/3", 0.25], ["Mn", "2d", "2/3", "1/3", 0.25], ["F", "12i", 0.0098, 0.3666, 0.1421]]}}, "values": {"formation_energy_eV_per_atom": -2.691, "energy_above_hull_meV_per_atom": 22, "band_gap_eV": 3.41, "gap_is_direct": false, "least_direct_gap_eV": 3.59, "density_g_per_cm3": 5.45, "volume_Å3_per_atom": 14.96, "magnetic_order": "ferromagnetic", "kind_of_order_is_decided_in_this_method": false, "net_moment_μB_per_formula_unit": 5.0, "formation_energy_with_spin_orbit_eV_per_atom": -2.648, "band_gap_with_spin_orbit_eV": 3.1, "dimensions_of_bonding": 3, "is_polar": false, "nearest_neighbours_Å": {"Zn–F": 2.03, "Mn–F": 2.12, "Pb–F": 2.48}, "neighbours": {"Pb": "6 F at 2.48 Å [PbF₆ octahedron]", "Zn": "6 F at 2.03 Å [ZnF₆ octahedron, angles 83 to 93°]", "Mn": "6 F at 2.12 Å [MnF₆ octahedron, angles 79 to 95°]", "F": "1 Zn at 2.03 Å, 1 Mn at 2.12 Å (Zn–F–Mn 99°) and 1 Pb at 2.48 Å"}, "shortest_distances_of_other_pairs_Å": {"Zn–Mn": 3.16}, "lowest_mixture_of_other_formulas": [{"formula": "Pb2ZnF6", "space_group": "P4_2/ncm", "share_of_atoms": 0.5, "formation_energy_eV_per_atom": -2.59, "structure_is_from": "the Materials Project"}, {"formula": "MnF2", "space_group": "P4_2/mnm", "share_of_atoms": 0.333, "formation_energy_eV_per_atom": -2.953, "structure_is_from": "the Materials Project"}, {"formula": "ZnF2", "space_group": "P4_2/mnm", "share_of_atoms": 0.167, "formation_energy_eV_per_atom": -2.605, "structure_is_from": "the Materials Project"}], "energy_above_that_mixture_meV_per_atom": 22}, "notes_on_the_results": {"notes": ["The lowest orders that were compared lie within 1 meV per magnetic atom of each other, so in this method the crystal would order only below about 10 K, if at all, unless other pairs of spins couple more strongly.", "Through its 6 F, Pb shares corners with 6 Zn and 6 Mn. Through its 6 F, Zn shares edges with 3 Mn, and corners with 6 Pb. Through its 6 F, Mn shares edges with 3 Zn, and corners with 6 Pb.", "The magnetic order is undecided, since the lowest states are too close to rank with confidence.", "The gap depends on the order: in r²SCAN+U and on the same k-points, another state, with opposed spins and no net moment, has a gap that is 0.18 eV wider.", "Occupations of the d shells' natural orbitals, out of 1 for each spin, with U = 1.7 eV on Mn: Mn, majority 1.00 × 3, 0.99 × 2 and minority 0.07 × 2, 0.02 × 3.", "The band gap is indirect, from a point near k = (0.66, −0.32, 0.39) to Γ. Both edges of the gap belong to the majority spin. The least direct gap within one spin lies at Γ. Here k is in the reciprocal axes of the conventional cell."]}, "run_times": {"relaxation_and_ground_state": ["The learned potential PET-OMat, first guess at the structure, which DFT may not use (18 atoms): 10 s on 4 vCPUs (Intel Xeon).", "r²SCAN+U single point, 5 runs (18 atoms, spin-polarised): from 12 s (48 k-points) to 20 s (100 k-points, light settings) on 4 vCPUs (Intel Xeon), summing to 84 s.", "r²SCAN+U single point, 6 runs (spin-polarised): from 5 s (18 atoms, 196 k-points) to 42 s (36 atoms, 24 k-points, light settings) on 16 vCPUs, summing to 1.8 min.", "r²SCAN+U relaxation (18 atoms, 48 k-points, spin-polarised, 7 steps): 7 s on 16 vCPUs (AMD EPYC).", "r²SCAN+U single point with band energies, 3 runs (18 atoms, 196 k-points, spin-polarised): from 9 s (bands at 21 k-points) to 15 s (bands at 36 k-points) on 16 vCPUs, summing to 37 s.", "r²SCAN+U single point with band energies (18 atoms, 32 k-points, bands at 13 k-points, spin-polarised): 22 s on 4 vCPUs (Intel Xeon).", "r²SCAN+U+SOC single point with band energies, 2 runs (18 atoms, 32 k-points): 15 s (bands at 13 k-points) and 16 s (with a search for the band edges over many further k-points) on 16 vCPUs (Intel Xeon).", "Together these used 56 vCPU-minutes."]}}